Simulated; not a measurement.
{"formula": "K2EuCuCl6", "space_group": "I4/mmm", "property": "magnetic ground state among collinear orders", "method": {"name": "r²SCAN+rVV10", "program": "dft", "known_error": "On compounds whose moments are Eu's in our tests, it told rightly whether a magnet has a net moment or is an antiferromagnet in 40 of 65, gave a net moment to 25 of the 51 antiferromagnets, and gave moments to all 6 that have no magnetic order. Its competing phases and elements may have used any of our builds. Put on one zero, their energies agreed within 0.13 meV per atom in nine of ten, but about one magnetic run in fifty ended in another state."}, "notes": ["The moments are spins alone, and a site's is that within a sphere whose radius is about 0.4 of its atom's shortest bond.", "A label such as Cl2 counts that element's sites, in the structure's order.", "The polarisation is averaged over about 0.1 eV.", "r²SCAN+rVV10 can give a metal moments that are too large, or that the real one lacks, and can choose the wrong order."], "caution": "Some of these results are doubtful; see the notes after them.", "values": {"magnetic_order": "ferrimagnetic", "kind_of_order_is_decided_in_this_method": false, "net_moment_μB_per_formula_unit": 6.0, "magnetisation_T": 0.26, "site_moments_μB": {"Eu": 6.45, "Cu": -0.37, "Cl2": -0.04}, "spin_polarisation_at_fermi_level_percent": 100, "whole_band_gap_of_the_insulating_spin_eV": 4.26, "list_of_orders": [{"order": "the ground state's order (spins opposed in none of the Cu–Cu pairs at 7.26 Å and all of the Cu–Eu pairs at 5.13 Å)", "energy_meV_per_magnetic_atom": 0}, {"order": "spins opposed in 2/3 of the Cu–Cu pairs at 7.26 Å and 2/3 of the Cu–Eu pairs at 5.13 Å", "energy_meV_per_magnetic_atom": 4.9}, {"order": "spins opposed in 2/3 of the Cu–Cu pairs at 7.26 Å and 1/3 of the Cu–Eu pairs at 5.13 Å (0.2 μB on Cu)", "energy_meV_per_magnetic_atom": 33}]}, "structure": {"cell": {"a": 7.152, "c": 10.662}, "sites": [["K", "4d", 0, 0.5, 0.25], ["Eu", "2a", 0, 0, 0], ["Cu", "2b", 0, 0, 0.5], ["Cl", "4e", 0, 0, 0.2541], ["Cl", "8h", 0.2663, 0.2663, 0]], "relaxed_in": "r²SCAN+rVV10", "starting_structure": "a calculated one from the Materials Project"}, "ground_state": {"method": "r²SCAN+rVV10", "program": "dft", "energy_above_hull_meV_per_atom": 61}, "notes_on_the_results": {"notes": ["By their coarse meshes of k-points, the list's energies can be several meV off.", "The crystal's relaxation began in space group Fm-3m with 10 atoms in the primitive cell, and didn't keep that symmetry.", "r²SCAN can make the volume of a compound of divalent Eu 5% too small. r²SCAN binds monovalent Cu in halides too weakly against divalent Cu and the metal, by 0.3 to 0.5 eV for each Cu atom in our tests against measurement. So it makes the real CuCl, CuBr and CuI unstable, and halides with less Cu too stable.", "The magnetic order is undecided, since the lowest states are too close to rank with confidence. One of them has opposed spins and no net moment, and the values are for another.", "This is the lowest state found from ten collinear starts. The list's distances and energies, per Eu, are from rougher runs with fewer k-points, on the structure to which parallel spins first relaxed. Some spins of a parallel start turned over by themselves, so there is no relaxed parallel state to compare with. The list leaves out further states, from +29 up.", "The state that parallel spins led to gains 25 meV per Eu on leaving the crystal's symmetry, under which the electrons share a degenerate level's orbitals equally. That comes from filling some of those orbitals rather than others, together with the distortion, and mostly from the filling if the atoms hardly move.", "It is a half-metal, with its gap in the minority spin. r²SCAN puts europium's filled 4f states too high, which often closes a gap, and then makes its magnetic order and spin polarisation unreliable. In that functional the crystal's electrons nearly fill whole bands, so the real one may well be a semiconductor."]}}